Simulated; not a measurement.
{"formula": "ThPa2Fe", "space_group": "Cmcm", "property": "relaxed structure and formation energy", "method": {"name": "r²SCAN", "program": "dft", "known_error": "On compounds of Pa to Cm in our tests, with or without rVV10, it missed over 50 measured formation enthalpies by 0.07 to 0.08 eV per atom and 147 volumes by 2.2% on average. Its competing phases and elements may have used any of our builds. Put on one zero, their energies agreed within 0.13 meV per atom in nine of ten, but about one magnetic run in fifty ended in another state."}, "notes": ["A learned potential took the relaxation's first steps, and DFT finished it. No distortion of lower symmetry was looked for, except any that an order of spins or orbitals brings, so the crystal may be unstable against one.", "The values with spin–orbit coupling rest on a further run, with no atom moved. All the others leave it out. With Pa to Cm we haven't tested the coupling's effect on the formation energy against measurement, and it can differ much between functionals and between programs.", "The hull is built from a list of measured and predicted phases of these elements, in the same method. Most of those were relaxed by a learned potential and then loosely by DFT, which in a few left the potential's cell as it was.", "In our tests the cohesive energies of 22 transition metals missed by 0.4 eV per atom on average, and a compound carries its elements' errors in proportion.", "In our tests the cohesive energies of Th to Cm missed by up to 1 eV per atom.", "The states at the Fermi level are averaged over about 0.1 eV.", "Our list of phases has no other structure of this formula, so none was compared.", "Few compounds of Pa have been made, so a missing competing phase is likelier than usual.", "r²SCAN puts the magnetic metals Cr, Fe and Co too low in energy beside many of their compounds, so one that has been made can seem unstable, most of all where that element is among its competing phases. In our tests, the formation energies of CoSb, Co₂P, Zr₂Co, HfCo₂, FeGe, FeSi and Cr₃Si lay about 0.1 to 0.2 eV per atom above measured ones, but those of Pt's alloys with Cr or Fe (CrPt₃, FePt, FePt₃ and Fe₃Pt) lay about as far below.", "Thorium and protactinium have no stable isotopes, so this crystal is radioactive.", "DFT can miss strong correlation in the 5f bands of protactinium, so the real states at the Fermi level may be quite different."], "structure": {"cell": {"a": 3.497, "b": 11.268, "c": 9.363}, "sites": [["Th", "4c", 0, 0.0865, 0.25], ["Pa", "8f", 0, 0.3612, 0.0613], ["Fe", "4c", 0, 0.8099, 0.25]], "relaxed_in": "r²SCAN", "before_relaxation": {"source": "a calculated one from the Alexandria database", "space_group": "Cmcm", "cell": {"a": 3.523, "b": 11.251, "c": 9.384}, "sites": [["Th", "4c", 0, 0.0851, 0.25], ["Pa", "8f", 0, 0.3606, 0.0601], ["Fe", "4c", 0, 0.8067, 0.25]]}}, "values": {"formation_energy_eV_per_atom": -0.017, "energy_above_hull_meV_per_atom": 3, "cohesive_energy_eV_per_atom": 5.86, "band_gap_eV": 0.0, "states_at_fermi_level_per_eV_per_atom": 1.18, "unenhanced_sommerfeld_coefficient_mJ_per_K2_per_mol_of_atoms": 2.78, "density_g_per_cm3": 13.5, "volume_Å3_per_atom": 23.06, "magnetic_order": "none", "formation_energy_with_spin_orbit_eV_per_atom": -0.037, "band_gap_with_spin_orbit_eV": 0.0, "states_at_fermi_level_with_spin_orbit_per_eV_per_atom": 1.15, "dimensions_of_bonding": 3, "is_polar": false, "nearest_neighbours_Å": {"Pa–Fe": 2.55, "Th–Fe": 3.06}, "neighbours": {"Th": "3 Fe (2 at 3.06 and 1 at 3.12 Å), 10 Pa (4 at 3.45, 4 at 3.55 and 2 at 3.56 Å) and 2 Th at 3.50 Å", "Pa": "2 Fe at 2.55 Å (86° apart), 6 Pa at 3.26 to 3.53 Å and 5 Th (2 at 3.45, 2 at 3.55 and 1 at 3.56 Å) [1 more Fe at 3.49 Å]", "Fe": "4 Pa at 2.55 Å and 3 Th (2 at 3.06 and 1 at 3.12 Å)"}, "shortest_distances_of_other_pairs_Å": {"Fe–Fe": 3.5}, "lowest_mixture_of_other_formulas": [{"formula": "Pa2Fe", "space_group": "C2/m", "share_of_atoms": 0.75, "formation_energy_eV_per_atom": -0.026, "structure_is_from": "Alexandria"}, {"formula": "Th", "share_of_atoms": 0.25}], "energy_above_that_mixture_meV_per_atom": 3}, "notes_on_the_results": {"notes": ["The formation energy is relative to fcc Th, tetragonal Pa and ferromagnetic bcc Fe.", "No lower state came from starting with parallel or opposed spins."]}, "run_times": {"relaxation_and_ground_state": ["The learned potential PET-OMat, first guess at the structure, which DFT may not use (8 atoms): 7 s on 4 vCPUs (Intel Xeon).", "r²SCAN single point, 17 runs (8 atoms): from 7 s (160 k-points, light settings) to 26 s (180 k-points, spin-polarised, light settings) on 4 vCPUs (AMD EPYC), summing to 4.6 min.", "r²SCAN single point, 12 runs (spin-polarised, light settings): from 12 s (16 atoms, 96 k-points) to 1.7 min (32 atoms, 48 k-points) on 16 vCPUs, summing to 7.8 min.", "r²SCAN relaxation (8 atoms, 216 k-points, 7 steps): 22 s on 16 vCPUs (Intel Xeon).", "r²SCAN single point with band energies (8 atoms, 288 k-points, bands at 242 k-points): 19 s on 16 vCPUs (Intel Xeon).", "r²SCAN single point with density of states (8 atoms, 96 k-points, 768-point k-mesh for the density of states): 13 s on 4 vCPUs (AMD EPYC).", "r²SCAN+SOC single point with density of states (8 atoms, 96 k-points, 768-point k-mesh for the density of states): 45 s on 16 vCPUs (Intel Xeon).", "Together these used 2.8 vCPU-hours."]}}